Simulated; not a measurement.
{"formula": "Pd3Si", "space_group": "Pnma", "property": "a calculation that gave no result", "of": {"calculation": "a search for hops in a learned potential", "settings": {"ion": "Pd", "by": "vacancy"}}, "method": {"name": "a search for hops in a learned potential, for the crystal as relaxed in r²SCAN", "program": "UPET 0.3.1, and the DFT code"}, "caution": "The crystal's structure or ground state is in some doubt; see the notes after the results.", "structure": {"cell": {"a": 5.829, "b": 7.549, "c": 5.276}, "sites": [["Pd", "4c", 0.0055, 0.25, 0.0973], ["Pd", "8d", 0.1777, 0.0525, 0.6759], ["Si", "4c", 0.393, 0.25, 0.9692]], "relaxed_in": "r²SCAN", "starting_structure": "a calculated one from the Materials Project"}, "ground_state": {"method": "r²SCAN", "program": "dft", "energy_above_hull_meV_per_atom": 0, "magnetic_order": "none"}, "notes_on_the_results": {"notes": ["No barrier is given for Pd by vacancies, since the lowest path that was found between Pd's own sites needs a hop of 2.82 Å, while Si's lie 2.36 Å from them, so that a cycle of jumps through those, which isn't tried, may be lower. So DFT had no sound path to calculate. The search ran in the learned potential PET-MAD, in a supercell of 64 atoms that repeats every 10.6 Å, with the crystal's lattice held. The vacancy and its saddles were then relaxed again in a cell of 256 atoms (15.7 Å), whose energies are given. The vacancy is lowest at Pd1. It is 0.10 eV higher at Pd2. Energies are counted from the vacancy's lowest form. The vacancy's lowest hops are one from Pd1 to Pd2, of 2.82 Å, with its saddle at 0.63 eV; one from Pd1 to Pd2, of 2.79 Å, at 0.74 eV; one from Pd1 to Pd2, of 2.97 Å, at 0.82 eV; one from Pd1 to Pd2, of 2.86 Å, at 0.92 eV; one from Pd2 to Pd2, of 2.88 Å, at 1.04 eV. Of 12 candidate hops, 6 were followed to a saddle. As the potential relaxes them, without DFT, the hops that it followed to a saddle cross the crystal in the bc plane at 0.74 eV, which fails a check and may be far off. That figure doesn't count as a value. Every barrier, place, length and energy here, but the perfect crystal's, comes from structures that the learned potential relaxed and DFT didn't. Within one search, any second potential only recalculates the energies, with no atom moved, and its figures aren't given here.", "The remaining notes are on the crystal's structure and ground state.", "Learned potentials relaxed some other structures of this formula and put them higher, and DFT didn't calculate them, so one may still be lower."]}, "run_times": {"this_calculation": ["The learned potential PET-MAD, relaxations and nudged elastic bands for a vacancy's hops, then single points of the smaller cell in PET-OMat (63 atoms, at least 6 paths, minima and saddles relaxed again with 255 atoms): 2.5 min on 16 vCPUs (AMD EPYC)."]}}